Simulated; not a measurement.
{"formula": "Cs8AuCl3", "space_group": "C2/m", "property": "electric field gradients and quadrupole couplings", "method": {"name": "r²SCAN+rVV10", "program": "dft", "known_error": "In our tests on 74 crystals, none a known magnet or with a U, 83 quadrupole couplings lay typically 10% from the measured ones, but small ones can be far off, and in four salts with nearly degenerate d orbitals Fe's Mössbauer splittings were mostly 1.6 to 3 times too large."}, "notes": ["The gradients are for atoms at rest. Vzz is the tensor's principal value of largest size. A coupling is the size of eQVzz/h, for the isotope's tabulated quadrupole moment Q (Stone, IAEA, INDC(NDS)-0833, 2021). A site's number counts its element's sites in the structure's order. The gradients are calculated with harder PAW data than usual, which can change the gradients at elements other than Au by about a tenth.", "Spin–orbit coupling is left out, which can move the gradients at and beside Au. In our tests it moved some heavy elements' by next to nothing, and Bi's in Bi₂Se₃ by over half.", "The gradients are those of the magnetic state, whose order, uneven filling of the orbitals or slight distortion can give a site a gradient or an asymmetry that the structure's symmetry forbids. Where it makes a site's atoms differ, the largest is given. An NQR line leaves out the hyperfine field of that order, which would split it.", "The remaining notes are on the crystal's structure and ground state.", "r²SCAN+rVV10 can give a metal moments that are too large, or that the real one lacks, and can choose the wrong order."], "caution": "Some of these results are doubtful; see the notes after them.", "structure": {"cell": {"a": 17.454, "b": 10.053, "c": 10.413, "beta": 124}, "sites": [["Cs", "4i", 0.2456, 0, 0.2285], ["Cs", "4i", 0.2586, 0, 0.7759], ["Cs", "8j", 0.0085, 0.2544, 0.7708], ["Au", "2a", 0, 0, 0], ["Cl", "2b", 0, 0.5, 0], ["Cl", "4e", 0.25, 0.25, 0]], "relaxed_in": "r²SCAN+rVV10", "starting_structure": "a calculated one from the Alexandria database"}, "values": {"sites": {"Cs1": {"Vzz_1e21_V_per_m2": -3.03, "asymmetry": 0.63, "isotope": "133Cs", "quadrupole_coupling_size_MHz": 0.251, "highest_NQR_line_MHz": 0.052}, "Cs2": {"Vzz_1e21_V_per_m2": null}, "Cs3": {"Vzz_1e21_V_per_m2": -3.03, "asymmetry": 0.65, "isotope": "133Cs", "quadrupole_coupling_size_MHz": 0.251, "highest_NQR_line_MHz": 0.052}, "Cl1": {"Vzz_1e21_V_per_m2": 0.38, "asymmetry": 0.55, "isotope": "35Cl", "quadrupole_coupling_size_MHz": 0.752, "highest_NQR_line_MHz": 0.394}, "Cl2": {"Vzz_1e21_V_per_m2": null}}}, "ground_state": {"method": "r²SCAN+rVV10", "program": "dft", "energy_above_hull_meV_per_atom": 62, "magnetic_order": "ferromagnetic", "kind_of_order_is_decided_in_this_method": false}, "notes_on_the_results": {"notes": ["In 10²¹ V/m², Vzz comes out as −2.61 (asymmetry 0.02) at Cs2 and +0.37 (asymmetry 0.62) at Cl2. That isn't given as a value, since it changes much with the k-points.", "At Au, a coarser mesh of k-points changes the gradient by 7%.", "By Löwdin's projections, Au's d orbitals hold 9.81 electrons, and dxy + dx²−y² − (dxz + dyz)/2 − dz² is 0.00, with z along the axis of Vzz. These counts move charge from anions to cations, so they compare only between sites with like neighbours, and to about 0.03 electron. A positive imbalance makes Vzz more positive, but uneven p orbitals, which aren't counted, often outweigh it.", "At Cs1, Cs3 and Cl1, a coarser mesh of k-points may change the gradient by up to a quarter, or by 0.04 × 10²¹ V/m² where it is small.", "The remaining notes are on the crystal's structure and ground state.", "The crystal's structure is within 0.1 Å of space group R-3m.", "The magnetic order is undecided, since the runs disagree on how the lowest states rank."]}, "run_times": {"this_property": ["r²SCAN+rVV10 single point with electric field gradients, 2 runs (12 atoms, spin-polarised, 800 eV cutoff): 19 min (5×5×5 k-mesh) and 36 min (280 k-points) on 16 vCPUs (Intel Xeon).", "r²SCAN+rVV10 single point with electric field gradients, with its SCF unconverged, 2 runs (12 atoms, 5×5×5 k-mesh, spin-polarised, 800 eV cutoff): 30 to 31 min each on 16 vCPUs.", "r²SCAN+rVV10 single point (12 atoms, 5×5×5 k-mesh, spin-polarised): 4.2 min on 16 vCPUs (Intel Xeon).", "Together these used 32 vCPU-hours."]}}